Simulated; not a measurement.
{"formula": "Ag8In", "space_group": "I4/mmm", "property": "surface energy and work function", "of": {"face": "(3 0 1)", "termination": "Ag8In, with Ag8In at 2.39 Å beneath it as cut"}, "method": {"name": "r²SCAN on a slab", "program": "dft", "known_error": "In our r²SCAN tests, work functions were 0.2 eV too low on average and up to 0.7 (37 faces of 16 crystals), and five elements' mean surface energies within 21% of measurement; compounds' are untested."}, "notes": ["The surface stress is rough: in our test on one face of a metal, it went from 0.8 to 1.9 N/m with the mesh and the thickness.", "The cut breaks 31.4 Ag–Ag (2.89 to 2.97 Å) and 9.0 Ag–In (2.94 to 2.95 Å) bonds per nm², for the two new faces together.", "The slab is bare and stoichiometric. A learned potential (PET-OMat) chose its cut and starting positions, from which r²SCAN relaxed it. A reconstruction may have been missed, and no other thickness was tried."], "structure": {"cell": {"a": 8.807, "c": 4.121}, "sites": [["Ag", "8h", 0.3313, 0.3313, 0], ["Ag", "8i", 0.3354, 0, 0], ["In", "2a", 0, 0, 0]], "relaxed_in": "r²SCAN", "starting_structure": "a calculated one from the Alexandria database", "slab": {"atoms": 45, "thickness_A": 12.0, "surface_cell": {"a": 8.81, "b": 8.77, "gamma": 59.9}}}, "values": {"surface_energy_J_per_m2": 0.87, "work_function_eV": 4.45, "tensile_surface_stress_averaged_over_directions_N_per_m": 1.3, "outer_atoms_move_out_from_slab_middle_A": {"Ag": -0.05, "In": 0.21}}, "ground_state": {"method": "r²SCAN", "program": "dft", "energy_above_hull_meV_per_atom": 8, "magnetic_order": "none"}, "run_times": {"this_property": ["The learned potential PET-OMat, first guess at the structure, which DFT may not use (9 atoms): 10 s on 4 vCPUs (AMD EPYC).", "The learned potential PET-OMat, screening and relaxations of candidate slabs, 3 runs (at most 112 atoms): from 49 s (1 face) to 3.4 min (12 faces) on 16 vCPUs (AMD EPYC), summing to 5.5 min.", "r²SCAN relaxation in a fixed cell, 4 runs (cell with vacuum): from 3.8 min (45 atoms, 25 k-points, 3 steps) to 9.6 min (54 atoms, 25 k-points, 3 steps) on 16 vCPUs, summing to 28 min.", "r²SCAN single point, 8 runs: from 28 s (9 atoms, 1,372 k-points) to 6.4 min (54 atoms, 49 k-points, cell with vacuum) on 16 vCPUs, summing to 21 min.", "Together these used 14 vCPU-hours.", "These runs were for 4 cuts of its faces together."]}}